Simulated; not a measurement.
{"formula": "Tm2Te5", "space_group": "Cmcm", "property": "Bader charges", "method": {"name": "r²SCAN+rVV10, with Bader's analysis of the density", "program": "our DFT code", "known_error": "In our tests on ten compounds of lanthanides with 4f in the core, our DFT code's charge on the lanthanide was 0.03 to 0.08 e higher than VASP's, and no other element's differed by more."}, "notes": ["Sites are numbered by element in the order of the structure's list, and are given only where an element's atoms differ by 0.05 e or more.", "A Bader charge is not an oxidation state: in a salt it's usually smaller, and in an alloy it also counts how the atoms share the space.", "Our own script averages the atoms' charges, and gives any maximum of the density on a bond between two like atoms of a non-metal or metalloid to those atoms.", "Electrons between the atoms, as in an electride, count as an atom's unless the density has a maximum there.", "The values leave out spin–orbit coupling.", "The remaining notes are on the crystal's structure and ground state.", "Tm is calculated as trivalent, with its 4f electrons held in the core, so their moment and levels are left out. Its PAW file is pslibrary's, regenerated with an added f projector that was set by agreement with VASP.", "The ground state's values with spin–orbit coupling are our DFT code's without it, plus the changes that VASP finds in r²SCAN, since our DFT code can't add it with our PAW files that hold 4f electrons in the core."], "values": {"mean_charges_e": {"Tm": 1.76, "Te": -0.7}, "charges_of_unlike_sites_e": {"Te1": -1.17, "Te2": -1.17, "Te3": -0.32, "Te4": -0.54, "Te5": -0.32}, "mean_basin_volumes_Å3": {"Tm": 16.4, "Te": 33.6}}, "structure": {"cell": {"a": 4.338, "b": 42.94, "c": 4.315}, "sites": [["Tm", "4c", 0, 0.0994, 0.25], ["Tm", "4c", 0, 0.3072, 0.25], ["Te", "4c", 0, 0.1733, 0.25], ["Te", "4c", 0, 0.3787, 0.25], ["Te", "4c", 0, 0.5434, 0.25], ["Te", "4c", 0, 0.7502, 0.25], ["Te", "4c", 0, 0.9567, 0.25]], "relaxed_in": "r²SCAN+rVV10", "starting_structure": "a calculated one from the Materials Project"}, "ground_state": {"method": "r²SCAN+rVV10", "program": "our DFT code", "energy_above_hull_meV_per_atom": 28, "magnetic_order_without_4f_moments": "none"}, "run_times": {"this_property": ["Our DFT code, r²SCAN+rVV10 single point with Bader charges (14 atoms, 240 k-points): 24 s on 16 vCPUs (AMD EPYC)."]}}